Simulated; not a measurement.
{"formula": "Ga3AlAs4", "space_group": "P-43m", "property": "a dopant's or impurity's charge states, levels and formation energy", "of": {"defect": "Si on Al's site"}, "series": ["Guests on Al's site in Ga3AlAs4 (P-43m)", "Si on Al's site in different crystals"], "results": {"r²SCAN": {"method": {"name": "r²SCAN supercell at one k-point, searched from several starting structures in PBEsol, corrected for its size, and set against HSE06's band edges, with the energies of the states that are stable or nearly so from a larger supercell of 96 atoms at four k-points", "program": "VASP 6.6.1 for the supercells and the alignment of the band edges, and our DFT code for the host's permittivities, gap in HSE06 and competing phases, with our own scripts for the search, the relaxations and the size correction", "known_error": "As it's run here, 16 levels of single donors were 0.12 eV from measured ones on average, or 39% of their mean depth. It gave no value for 4 more, which may be the harder ones. The tests of the method as it's run here weren't blind: the calculation, and our rules for which values count, were refined after results on those cases had been seen, though nothing was fitted to them. With earlier builds and no larger supercell, a blind test missed our pass mark on 20 donors, whose depths were 0.15 eV from measured ones on average (75% of the mean depth). Formation energies were checked only for 8 interstitial 3d metals in Si, and were 0.43 eV (16%) from measured ones on average, and mostly too low.", "formation_energies": "They are VASP's, all lowered by 0.01 eV, which is our DFT code's difference from it on single points at a charge of +1, each with its own elements. That is because VASP's PAW files here are lighter."}, "values": {"host_band_gap_in_HSE06_eV": 1.67, "stable_charges": [1, 0], "transition_levels": [{"charges": "+1/0", "rests_on": "a hydrogen-like model with r²SCAN's band mass", "above_valence_band_eV": 1.66, "below_conduction_band_eV": 0.01, "kind": "shallow donor"}], "formation_energy_with_fermi_level_at_valence_band_top_eV": {"+1": -0.51, "0": 1.16, "-1": 3.45}, "formation_energy_with_fermi_level_in_mid_gap_eV": 0.33, "growth_for_these_energies": {"favours_the_defect": "most", "chemical_potentials_from_elements_at_0_K_eV": {"Si": -0.16, "Al": -1.16}, "in_equilibrium_with": ["solid SiAs (structure by analogy)", "solid AlAs from the Materials Project"]}}, "bader_charges": {"method": "Bader's partition of r²SCAN's density in our DFT code, on VASP's structures and spins, in units of e. They are usually much smaller than formal charges.", "by_the_cell's_charge": {"+1": {"guest": 1.19, "atom_that_it_replaces": 2.1, "nearest_neighbours": [{"element": "As", "count": 4, "mean_charge": -0.8, "in_the_perfect_crystal": -1.1}]}}}, "second_code": {"method": "Our DFT code repeated the stable states in r²SCAN as single points on VASP's structures and spins, with its own PAW files and its own energies of the elements. It then searched each for a lower electronic state, with the spin free and the atoms held. The structures, the band edges, any change in a larger supercell and any hydrogen-like estimate are taken from the first calculation, so those aren't checked.", "formation_energy_from_the_elements_in_mid_gap": {"VASP_eV": 1.34, "dft_eV": 1.33, "difference_as_percent": -0.5}, "search_by_charge": {"+1": "It found no state more than 0.05 eV lower."}}}, "HSE06": {"method": {"name": "HSE06 supercell at one k-point, with the atoms relaxed from where r²SCAN left them after a search in PBEsol, and corrected for its size, with r²SCAN's changes of energy in a larger supercell of 96 atoms at four k-points", "program": "Our DFT code, after the semilocal runs in VASP 6.6.1, with our own scripts for the search, the relaxations and the size correction", "known_error": "As it's run here, 19 levels of single donors were 0.10 eV from measured ones on average, or 32% of their mean depth. It gave no value for 1 more, which may be the harder ones. The tests of the method as it's run here weren't blind: the calculation, and our rules for which values count, were refined after results on those cases had been seen, though nothing was fitted to them. With an earlier build of VASP, no larger supercell and the atoms held, a blind test missed our pass mark on 20 donors, whose depths were 0.13 eV from measured ones on average (59% of the mean depth)."}, "values": {"host_band_gap_eV": 1.67, "stable_charges": [1, 0], "transition_levels": [{"charges": "+1/0", "rests_on": "a hydrogen-like model with r²SCAN's band mass", "above_valence_band_eV": 1.67, "below_conduction_band_eV": 0.0, "kind": "shallow donor"}]}}, "DD-RSH-CAM": {"method": {"name": "DD-RSH-CAM supercell at one k-point, with the atoms relaxed from where r²SCAN left them after a search in PBEsol, and corrected for its size, with r²SCAN's changes of energy in a larger supercell of 96 atoms at four k-points", "program": "Our DFT code, after the semilocal runs in VASP 6.6.1, with our own scripts for the search, the relaxations and the size correction", "known_error": "As it's run here, 20 levels of single donors were 0.15 eV from measured ones on average, or 50% of their mean depth, and mostly too deep. The tests of the method as it's run here weren't blind: the calculation, and our rules for which values count, were refined after results on those cases had been seen, though nothing was fitted to them. With an earlier build of VASP, no larger supercell and the atoms held, a blind test missed our pass mark on 17 donors, whose depths were 0.19 eV from measured ones on average (79% of the mean depth)."}, "values": {"host_band_gap_eV": 1.89, "stable_charges": [1, 0], "transition_levels": [{"charges": "+1/0", "rests_on": "a hydrogen-like model with r²SCAN's band mass", "above_valence_band_eV": 1.89, "below_conduction_band_eV": 0.0, "kind": "shallow donor"}]}}}, "agreement": "The functionals r²SCAN, HSE06 and DD-RSH-CAM agree that this defect can turn positive (a donor level), and that it is stable at a charge of +1 and 0. A level counts here however deep it is, and needn't dope the crystal. The one level that can be compared is (+1/0): r²SCAN, HSE06 and DD-RSH-CAM make it shallow by the same hydrogen-like model, and differ by 1% of the gap. These results aren't independent: the hybrids start from r²SCAN's structures and spins, or from each other's, and try no other charge, and r²SCAN takes HSE06's band edges.", "formation_energy_from_the_elements_in_mid_gap": {"about": "The guest comes from its element at 0 K, and any atom that it replaces returns to its own, so no compound limits their chemical potentials. The Fermi level is in the middle of HSE06's gap, and each method has its own lowest charge there. The elements have r²SCAN's structures and magnetic orders in each method, but for weak moments and moves worth under 0.05 eV, and any change that r²SCAN found in a larger supercell is added in each. Unless it's noted otherwise, the r²SCAN and rev-vdW-DF2 values are VASP's, shifted by our DFT code's difference from it on single points in r²SCAN. The HSE06 value comes from the same code and supercells as its levels, with no dispersion forces. The rev-vdW-DF2 value comes from single points in VASP on r²SCAN's structures and spins, at each charge within 0.5 eV of the lowest in r²SCAN. HSE06's and rev-vdW-DF2's formation energies haven't been checked against measurements.", "r²SCAN": {"program": "VASP, shifted towards our DFT code", "charge": 1, "energy_eV": 1.33}, "HSE06": {"program": "our DFT code", "charge": 1, "energy_eV": 1.28, "by_charge_with_fermi_level_at_valence_band_top_eV": {"+1": 0.45}}, "rev-vdW-DF2": {"program": "VASP, shifted towards our DFT code", "charge": 1, "energy_eV": 1.19}, "agreement": {"on_the_sign": "they agree", "spread_eV": 0.14, "spread_as_percent_of_the_mean_size": 11}}, "explaining_quantities": {"about": "These are for the first supercell, and the charges that came out stable, except those whose energy is only an estimate. Each functional relaxes from the last one's structure, and stops once it's predicted to gain under 8 meV more (16 in r²SCAN, after its first step), so distances may be a few hundredths of an Å off its own minimum, or still the last one's. One k-point can split bonds that should be equal, by as much as 6% for a soft centre in a narrow gap, and so a splitting of that size doesn't show a real distortion. A guest's move off its site may be false too. Orbitals are Kohn–Sham ones at the supercell's one k-point, which misses the band edges, and count from that functional's own valence-band top with no correction for the cell's charge, so they aren't transition levels. The nearest atoms needn't all be bonded.", "host_band_edges_on_r²SCAN's_structure_with_the_mean_potentials_aligned": {"r²SCAN": {"valence_band_top_eV": 0.0, "conduction_band_bottom_eV": 1.28}, "HSE06": {"valence_band_top_eV": -0.18, "conduction_band_bottom_eV": 1.49}}, "host_static_permittivity_in_r²SCAN_principal_values": [12.6, 12.6, 12.6], "r²SCAN": {"moments_and_shares": "within VASP's atomic spheres", "nearest_atoms_of_the_replaced_atom_Å": {"As": [2.45, 2.45, 2.45, 2.45]}, "by_charge": {"+1": {"no_atom_moved_in_this_functional": true, "nearest_atoms_Å": {"As": [2.39, 2.4, 2.4, 2.4]}, "guest_off_its_site_Å": 0.01, "largest_move_of_a_host_atom_Å": 0.07, "the_cell's_moment_μB": 0, "highest_filled_orbital": {"eV": -0.69, "percent_on_the_guest": 0}, "lowest_empty_orbital": {"eV": 1.81, "percent_on_the_guest": 5}}}}, "HSE06": {"moments_and_shares": "Hirshfeld's and Voronoi's, in our DFT code", "nearest_atoms_of_the_replaced_atom_Å": {"As": [2.45, 2.45, 2.45, 2.45]}, "by_charge": {"+1": {"no_atom_moved_in_this_functional": true, "nearest_atoms_Å": {"As": [2.39, 2.4, 2.4, 2.4]}, "guest_off_its_site_Å": 0.01, "largest_move_of_a_host_atom_Å": 0.07, "the_cell's_moment_μB": 0, "highest_filled_orbital": {"eV": -0.73, "percent_on_the_guest": 0}, "lowest_empty_orbital": {"eV": 2.15, "percent_on_the_guest": 5}}}}, "DD-RSH-CAM": {"moments_and_shares": "Hirshfeld's and Voronoi's, in our DFT code", "nearest_atoms_of_the_replaced_atom_Å": {"As": [2.45, 2.45, 2.45, 2.45]}, "by_charge": {"+1": {"no_atom_moved_in_this_functional": true, "nearest_atoms_Å": {"As": [2.39, 2.39, 2.39, 2.39]}, "guest_off_its_site_Å": 0.01, "largest_move_of_a_host_atom_Å": 0.07, "the_cell's_moment_μB": 0, "highest_filled_orbital": {"eV": -0.71, "percent_on_the_guest": 0}, "lowest_empty_orbital": {"eV": 2.19, "percent_on_the_guest": 5}}}}}, "structure": {"host": {"relaxed_in": "r²SCAN", "relaxed_by": "our DFT code", "cell": {"a": 5.671}, "sites": [["Ga", "3c", 0, 0.5, 0.5], ["Al", "1a", 0, 0, 0], ["As", "4e", 0.2498, 0.2498, 0.2498]], "starting_structure": "an ordered model of a disordered alloy, made by putting other elements into a structure from the Materials Project or the Crystallography Open Database and relaxing it with the learned potential PET-OMat"}, "defect_in_r²SCAN": {"supercell_vectors_Å": [[-5.671, -5.671, 5.671], [-5.671, 5.671, 5.671], [-5.671, 0.0, -11.342]], "the_16_nearest_atoms_from_the_guest_by_charge_Å": {"+1": [["As", -1.38, 1.38, -1.39], ["As", 1.39, 1.38, 1.38], ["As", 1.39, -1.37, -1.38], ["As", -1.39, -1.38, 1.38], ["Ga", 0.04, -2.82, 2.82], ["Ga", -0.04, -2.82, -2.83], ["Ga", -0.03, 2.82, 2.83], ["Ga", -2.83, 2.82, 0.03], ["Ga", 2.83, -2.82, 0.04], ["Ga", -2.83, -2.82, -0.05], ["Ga", 0.03, 2.82, -2.84], ["Ga", 2.84, -0.04, 2.83], ["Ga", 2.84, 2.83, -0.04], ["Ga", -2.83, 0.04, 2.83], ["Ga", -2.84, -0.04, -2.84], ["Ga", 2.84, 0.04, -2.84]]}}}, "notes": {"on all the methods": ["Charges from +1 to −1 were calculated, in a supercell of 48 atoms whose images lie 9.8 Å apart. There, at one mean-value k-point, away from Γ, VASP relaxed 16 defect structures with PBEsol, and then, with r²SCAN, the best at each charge that the defect held. A relaxation stops, often at its first step in the second functional, once it is predicted to gain under 4 meV more in the first or 8 meV in the second (16 after its first step), and that gain is counted. One that runs out of steps may have up to 50 meV left. The size correction (after Kumagai and Oba) uses a static permittivity of 12.6. Of the structures in PBEsol, 4 began from random distortions, at a charge of +1. Where PBEsol left other forms near the best there, the lowest few were relaxed in r²SCAN too. Last, one in PBEsol began from the best structure of a nearby charge. That stage found no clearly lower state that is counted.", "Only the nearest neighbours are listed, so longer bonds may be left out.", "Every value leaves out spin–orbit coupling, which in r²SCAN narrows the host's gap by 0.10 eV (8%).", "The host was relaxed with its symmetry kept. On a coarser k-mesh that both codes took, VASP's gap with the supercell's PAW files differs from our DFT code's in HSE06 by −0.017 eV (−1.0%), and in DD-RSH-CAM by −0.084 eV (−4.5%). The conduction-band bottom is set by our DFT code's gap, so depths below it from VASP's cells would change by as much against VASP's own.", "DD-RSH-CAM's share of exact exchange comes from the electronic permittivity in r²SCAN, and wasn't made self-consistent. Fitted to the screening in the random-phase approximation on r²SCAN's bands, its inverse range is 1.20 Å⁻¹.", "The search can still miss a lower structure. In 91 settled defects of a random sample, twelve further random starting structures at each charge that they held lowered the least energy at some Fermi level by over 0.1 eV in 11, in r²SCAN's first supercell. The median of those falls was 0.4 eV (17% of the gap), and the largest 1.9 eV. Counting unstable charges too, 27 of 424 states fell by over 0.1 eV. This record's values include no such further random structures.", "To scale any error here, 0.1 eV is 6% of this crystal's gap in HSE06. The tests and other runs of ours that the methods' notes cite mostly used earlier builds of the programs."], "on r²SCAN": ["Aligned by the mean electrostatic potential, HSE06's valence-band top lies 0.18 eV below r²SCAN's, and its conduction-band bottom 0.21 eV above r²SCAN's, whose gap is 1.28 eV with the supercell's settings. Unless it is said below, a deep level stays put while those edges move, so its depth changes by that edge's shift.", "With r²SCAN, VASP also relaxed the states that are stable or nearly so in a larger supercell, of 96 atoms whose images lie 13.9 Å apart, and corrected them likewise. That changed their energies by +0.02 eV at +1. In that cell they and the perfect crystal were last relaxed with four k-points in place of one, which by itself changed their energies by up to 0.01 eV. The results include those changes, while the structures are the first cell's. Any other charge takes the change of the nearest one that was repeated. Counting from the valence-band top, the first cell alone gave (+1/0) shallow, under 0.01 eV from the conduction-band bottom by a hydrogen-like model.", "The level (+1/0) is shallow: no deeper state of its electron was found by a search that began in PBEsol, and a hydrogen-like model with a calculated band mass of 0.099 free-electron masses binds it by under 0.01 eV. No negative state was found to be stable in the gap (though the crossing (+1/−1) lies only 0.30 eV inside the conduction band).", "At a charge of +1, it has 4 As at 2.40 Å, where Al had 4 As at 2.45 Å.", "At a charge of −1 it or the atoms near it can rearrange, but the best such structure that was found misses being stable by 0.62 eV where it comes nearest: it has 3 As at 2.40 Å, where Al had 4 As at 2.45 Å (of which 1 As is now 3.62 Å away), and lies 1.4 Å off the site.", "These energies put the crystal 3 meV per atom above its competing phases of other formulas, which is within the functional's error, so it is taken as level with them, which narrows the chemical potentials' range or fixes them.", "With the Fermi level less than 0.51 eV above the valence-band top its energy is below zero, so it would form until it had pushed the Fermi level back.", "The chemical potentials rest on energies at 0 K in r²SCAN, by our DFT code, of the elements, the host and any competing phases, each relaxed within its symmetry and searched for lower magnetic states in small cells. Those phases were picked from lists of known and predicted crystals by earlier calculations and learned potentials' estimates, so one may have been missed. Unmeasured cells that seem to be only the host with a little of the guest weren't counted.", "The formation energy depends only on the difference between the two chemical potentials, and other pairs may give the same.", "The potentials depend on a compound of which our lists have no measured structure. If it isn't really so stable, the defect would usually cost less."], "on HSE06": ["Our DFT code then relaxed the perfect cell and three of the defect's structures in HSE06, on the same lattice. The perfect cell's atoms hardly moved. The valence-band top and the gap of 1.67 eV are HSE06's by our DFT code for the crystal's own cell, whose atoms were relaxed likewise, but on a k-mesh and with its symmetry kept. That hardly changed the gap.", "At each structure's end our DFT code searched for a lower electronic state, with the net spin free. The atoms were held in that search, so it can miss a state that is lower only once they have moved. For the states that count it found none more than 0.03 eV lower.", "With r²SCAN, VASP also relaxed the states that are stable or nearly so in a larger supercell, of 96 atoms whose images lie 13.9 Å apart, and corrected them likewise. That changed their energies by +0.02 eV at +1. In that cell they and the perfect crystal were last relaxed with four k-points in place of one, which by itself changed their energies by up to 0.01 eV. HSE06 wasn't run in that cell, and its energies at those charges are given the same changes. Any other charge takes the change of the nearest one that was repeated.", "As the Fermi level rises through the gap, the defect's charge goes from +1 to 0. (+1/0) is shallow: no deeper state of its electron was found, and a hydrogen-like model with a calculated band mass of 0.099 free-electron masses binds it by under 0.01 eV. No negative state was found to be stable in the gap (though the crossing (+1/−1) lies only 0.34 eV inside the conduction band).", "Counting from the valence-band top, the study from r²SCAN's energies, in the same gap, has (+1/0) shallow, under 0.01 eV from the conduction-band bottom by a hydrogen-like model.", "At a charge of +1, it has 4 As at 2.40 Å, where Al had 4 As at 2.45 Å.", "At a charge of −1 it can rearrange, but the best such structure that was found misses being stable by 0.68 eV where it comes nearest: it has 3 As at 2.40 Å, where Al had 4 As at 2.45 Å (of which 1 As is now 3.56 Å away), and lies 1.4 Å off the site.", "The defect's own relaxation in HSE06 gained 0.00 eV at +1, 0.00 eV at 0 and 0.02 eV at −1.", "A shallow level's depth isn't the hybrid's own, since the model takes the mass and permittivity that the study in r²SCAN used."], "on DD-RSH-CAM": ["Our DFT code then relaxed the perfect cell and three of the defect's structures in DD-RSH-CAM, on the same lattice. The perfect cell's atoms moved by up to 0.01 Å, which gained 0.01 eV, and the defect's structures were given the same moves beforehand. The valence-band top and the gap of 1.89 eV are DD-RSH-CAM's by our DFT code for the crystal's own cell, whose atoms were relaxed likewise, but on a k-mesh and with its symmetry kept. That widened the gap by 0.01 eV. DD-RSH-CAM's share of exact exchange falls from 100% at short range to 9% at long range, which is the inverse of the crystal's electronic permittivity, and is half way between at 0.4 Å.", "At each structure's end our DFT code searched for a lower electronic state, with the net spin free. The atoms were held in that search, so it can miss a state that is lower only once they have moved. For the states that count it found none more than 0.03 eV lower.", "With r²SCAN, VASP also relaxed the states that are stable or nearly so in a larger supercell, of 96 atoms whose images lie 13.9 Å apart, and corrected them likewise. That changed their energies by +0.02 eV at +1. In that cell they and the perfect crystal were last relaxed with four k-points in place of one, which by itself changed their energies by up to 0.01 eV. DD-RSH-CAM wasn't run in that cell, and its energies at those charges are given the same changes. Any other charge takes the change of the nearest one that was repeated.", "As the Fermi level rises through the gap, the defect's charge goes from +1 to 0. (+1/0) is shallow: no deeper state of its electron was found, and a hydrogen-like model with a calculated band mass of 0.099 free-electron masses binds it by under 0.01 eV. No negative state was found to be stable in the gap (though the crossing (+1/−1) lies only 0.14 eV inside the conduction band).", "Counting from the valence-band top, the study from r²SCAN's energies, in HSE06's gap of 1.7 eV, has (+1/0) shallow, under 0.01 eV from the conduction-band bottom by a hydrogen-like model.", "At a charge of +1, it has 4 As at 2.39 Å, where Al had 4 As at 2.45 Å.", "At a charge of −1 it can rearrange, but the best such structure that was found misses being stable by 0.28 eV where it comes nearest: it has 3 As at 2.39 Å, where Al had 4 As at 2.45 Å (of which 1 As is now 3.53 Å away), and lies 1.4 Å off the site.", "The defect's own relaxation in DD-RSH-CAM gained 0.00 eV at +1, 0.00 eV at 0 and 0.03 eV at −1.", "A shallow level's depth isn't the hybrid's own, since the model takes the mass and permittivity that the study in r²SCAN used."]}, "run_times": ["HSE06 single point, with a search for lower states, in our DFT code (48 atoms): 113 s on 8 vCPUs (AMD EPYC).", "HSE06 relaxation, with a search for lower states, in our DFT code, 4 runs (48 atoms): 70 to 231 s each on 8 vCPUs (AMD EPYC, Intel Xeon).", "HSE06 band edges of the host in our DFT code (8 atoms): 5 s on 16 vCPUs (AMD EPYC).", "HSE06 relaxation of the host's own cell in our DFT code (8 atoms): 14 s on 8 vCPUs (AMD EPYC).", "HSE06 band edges of the host in our DFT code (8 atoms): 12 s on 8 vCPUs (AMD EPYC).", "DD-RSH-CAM single point, with a search for lower states, in our DFT code (48 atoms): 141 s on 8 vCPUs (AMD EPYC).", "DD-RSH-CAM relaxation, with a search for lower states, in our DFT code, 4 runs (48 atoms): 105 to 675 s each on 8 vCPUs (AMD EPYC, Intel Xeon).", "DD-RSH-CAM band edges of the host in our DFT code (8 atoms): 8 s on 16 vCPUs (AMD EPYC).", "DD-RSH-CAM relaxation of the host's own cell in our DFT code (8 atoms): 29 s on 8 vCPUs (Intel Xeon).", "DD-RSH-CAM band edges of the host in our DFT code (8 atoms): 76 s on 8 vCPUs (Intel Xeon).", "HSE06 single point of a reference in our DFT code, 2 runs (1 to 2 atoms): 7 to 11 s each on 8 vCPUs (AMD EPYC).", "r²SCAN single point, with a search for lower states, in our DFT code, 2 runs (48 atoms): 27 to 47 s each on 8 vCPUs (AMD EPYC, Intel Xeon).", "r²SCAN single point of a reference in our DFT code, 2 runs (1 to 2 atoms): 2 s each on 8 vCPUs (AMD EPYC)."]}